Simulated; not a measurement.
{"formula": "Mg4Ga5", "space_group": "C2/m", "property": "relaxed structure and formation energy", "method": {"name": "r²SCAN", "program": "dft", "known_error": "On alloys and other crystals with few anions or none in our tests, it missed measured formation enthalpies by 0.05 eV per atom and volumes by 1.5% on average. Its competing phases and elements may have used any of our builds. Put on one zero, their energies agreed within 0.13 meV per atom in nine of ten, but about one magnetic run in fifty ended in another state."}, "notes": ["A learned potential took the relaxation's first steps, and DFT finished it. No distortion of lower symmetry was looked for, except any that an order of spins or orbitals brings, so the crystal may be unstable against one.", "The hull is built from a list of measured and predicted phases of these elements, in the same method. Most of those were relaxed by a learned potential and then loosely by DFT, which in a few left the potential's cell as it was.", "The states at the Fermi level are averaged over about 0.1 eV.", "A label such as Mg1 counts that element's sites, in the structure's order.", "The formation energy is relative to hcp Mg and α-Ga.", "Our list of phases has no other structure of this formula, so none was compared."], "values": {"formation_energy_eV_per_atom": -0.1, "energy_above_hull_meV_per_atom": 65, "cohesive_energy_eV_per_atom": 2.44, "band_gap_eV": 0.0, "states_at_fermi_level_per_eV_per_atom": 0.29, "unenhanced_sommerfeld_coefficient_mJ_per_K2_per_mol_of_atoms": 0.68, "density_g_per_cm3": 4.32, "volume_Å3_per_atom": 19.06, "magnetic_order": "none", "dimensions_of_bonding": 3, "is_polar": false, "nearest_neighbours_Å": {"Ga–Ga": 2.53, "Mg–Ga": 2.74}, "neighbours": {"Mg1": "8 Ga (5 at 2.78 to 2.93 and 3 at 3.30 to 3.43 Å) and 5 Mg at 3.16 to 3.49 Å", "Mg2": "8 Ga at 2.74 to 3.05 Å and 4 Mg (2 at 3.22, 1 at 3.31 and 1 at 3.49 Å)", "Ga1": "6 Mg (4 at 2.86 and 2 at 3.43 Å) and 6 Ga (4 at 2.97 and 2 at 3.06 Å)", "Ga2": "6 Ga (1 at 2.61 and 5 at 2.95 to 3.06 Å) and 6 Mg at 2.81 to 3.30 Å [cuboctahedron]", "Ga3": "2 Ga at 2.53 and 2.61 Å and 7 Mg at 2.74 to 2.93 Å"}, "lowest_mixture_of_other_formulas": [{"formula": "MgGa", "space_group": "Cmcm", "share_of_atoms": 0.667, "formation_energy_eV_per_atom": -0.173, "structure_is_by_analogy": true}, {"formula": "MgGa2", "space_group": "P6_3/mmc", "share_of_atoms": 0.333, "formation_energy_eV_per_atom": -0.149, "structure_is_from": "the Materials Project"}], "energy_above_that_mixture_meV_per_atom": 65}, "structure": {"cell": {"a": 9.62, "b": 4.211, "c": 9.605, "beta": 118.16}, "sites": [["Mg", "4i", 0.0776, 0, 0.3869], ["Mg", "4i", 0.3123, 0, 0.7959], ["Ga", "2a", 0, 0, 0], ["Ga", "4i", 0.3535, 0, 0.1056], ["Ga", "4i", 0.3636, 0, 0.3818]], "relaxed_in": "r²SCAN", "before_relaxation": {"source": "a calculated one from the Alexandria database", "space_group": "C2/m", "cell": {"a": 9.728, "b": 4.28, "c": 9.609, "beta": 117.47}, "sites": [["Mg", "4i", 0.0684, 0, 0.377], ["Mg", "4i", 0.3116, 0, 0.7922], ["Ga", "2a", 0, 0, 0], ["Ga", "4i", 0.3523, 0, 0.1045], ["Ga", "4i", 0.3614, 0, 0.3857]]}}, "notes_on_the_results": {"notes": ["The relaxed crystal is itself among the listed phases, one from Alexandria.", "No moments survive from a start with parallel spins."]}, "run_times": {"relaxation_and_ground_state": ["The learned potential PET-MAD, first guess at the structure, which DFT may not use (9 atoms): 9 s on 4 vCPUs (Intel Xeon).", "r²SCAN single point, 2 runs (9 atoms): 13 s (240 k-points, light settings) and 17 s (64 k-points, spin-polarised) on 4 vCPUs (AMD EPYC).", "r²SCAN single point, 2 runs (9 atoms): 8 s (540 k-points) and 8 s (240 k-points, spin-polarised, light settings) on 16 vCPUs (AMD EPYC).", "r²SCAN relaxation, 2 runs (9 atoms): 10 s (240 k-points, 6 steps) and 13 s (540 k-points, 7 steps) on 16 vCPUs (AMD EPYC).", "r²SCAN single point with band energies (9 atoms, 288 k-points, bands at 346 k-points): 11 s on 16 vCPUs (AMD EPYC).", "Together these used 16 vCPU-minutes."]}}